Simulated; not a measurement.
{"formula": "CuIn5S8", "space_group": "F-43m", "property": "Bader charges", "method": {"name": "r²SCAN, with Bader's analysis of the density", "program": "our DFT code", "known_error": "In our tests on over 100 crystals, our DFT code's and VASP's mean charges of an element differed by 0.01 e in the median, and by about 0.3 e at most, in perchlorates, where our DFT code's match a calculation with all the electrons."}, "notes": ["A Bader charge is not an oxidation state: in a salt it's usually smaller, and in an alloy it also counts how the atoms share the space.", "Our own script averages the atoms' charges, and gives any maximum of the density on a bond between two like atoms of a non-metal or metalloid to those atoms.", "The remaining notes are on the crystal's structure and ground state.", "r²SCAN puts Cu's and Ag's filled d levels too high, so such a compound's gap is typically 0.6 to 1.1 eV too narrow, and can close."], "caution": "The crystal's structure or ground state is in some doubt; see the notes after the results.", "values": {"mean_charges_e": {"Cu": 0.59, "In": 1.43, "S": -0.97}, "mean_basin_volumes_Å3": {"Cu": 15.4, "In": 15.9, "S": 26.8}}, "structure": {"cell": {"a": 10.729}, "sites": [["Cu", "4a", 0, 0, 0], ["In", "4c", 0.25, 0.25, 0.25], ["In", "16e", 0.6313, 0.6313, 0.6313], ["S", "16e", 0.3839, 0.3839, 0.3839], ["S", "16e", 0.8732, 0.8732, 0.8732]], "relaxed_in": "r²SCAN", "starting_structure": "a calculated one from the Materials Project"}, "ground_state": {"method": "r²SCAN", "program": "our DFT code", "energy_above_hull_meV_per_atom": 0, "magnetic_order": "none"}, "notes_on_the_results": {"notes": ["The remaining notes are on the crystal's structure and ground state.", "Learned potentials relaxed some other structures of this formula and put them higher, and DFT didn't calculate them, so one may still be lower."]}, "run_times": {"this_property": ["Our DFT code, r²SCAN single point with Bader charges (14 atoms, 5×5×5 k-mesh): 18 s on 4 vCPUs (AMD EPYC)."]}}